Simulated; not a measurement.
{"title": "The resistivity that Rh's own point defects add", "method": "Plane-wave PAW DFT, at 570 eV with a Fermi–Dirac smearing of 0.1 eV. In a small cell of 64 sites, r²SCAN relaxed each defect from one or more shaken starts with no symmetry, and the lowest end was searched for lower electronic and magnetic states in each functional but LAK, which is run without spin, and only where r²SCAN finds no moment. A moment that gains under 0.01 eV is dropped. That form, and up to two within 0.2 eV of it, were then relaxed with their symmetry held in a large cell of 216 sites at the crystal's own lattice, which chose between them. The resistivity is that of a lone defect in the infinite metal, to all orders in the large cell's self-consistent potential (on 4×4×4 k-points), and is averaged over its equivalent sites and orientations. One at.% is one defect for each 100 of the crystal's atoms. PBEsol, RPBE and LAK take the same structure, scaled to their own volume of the crystal. It's the cold, dilute limit, with no phonons, clusters or Kondo effect, and with no spin–orbit coupling unless that is named.", "our tests": "In our r²SCAN tests on about ten symmetric defects in six good metals, a denser mesh or a smearing of 0.04 eV changed the resistivity by at most 2%, and a cell of half the size by at most 4% (or 5% for one very weak scatterer). On 28 impurities' places, about twice as many fresh starts of the same kinds found nothing lower by more than about 0.01 eV, but other kinds of start often did. The functionals' spread is no bound on the error.", "lab check": "This method passed its lab check on elemental metals. The main method differed from the measured residual resistivities of 67 solutes and vacancies, in 12 elemental metals, by 30% on average, where our limit for passing is 35%. The 6 vacancies were off by a factor of 1.6 on average (5 too high), and the 12 solutes in cobalt by a factor of 1.6 on average (11 too low). The worst was a magnetic solute, too low by a factor of 4.9 in r²SCAN, but within a quarter in three other functionals. The main method differed from 6 less certain values, among them Ru's only two, by a factor of 2.3 on average. We found no measurement for Rh, Ir or a compound.", "host": {"formula": "Rh", "structure": "fcc", "space group": "Fm-3m (225)", "a, b and c in r²SCAN, Å": [3.802, 3.802, 3.802]}, "defects": [{"defect": "a vacancy on the Rh site", "the added resistivity in the dilute limit, in µΩ·cm per at.%, as a mean over directions": {"r²SCAN": 3.42, "PBEsol": 3.47, "RPBE": 3.47, "LAK": 3.38}, "the methods' range, as % of their mean": 3, "that resistivity from the small cell, in r²SCAN": {"relaxed": 3.23, "with the host's atoms left on their sites": 3.17}, "the relaxed defect, in r²SCAN": {"nearest atoms' distances from the empty site, Å (and those of their sites in the perfect crystal)": ["12 Rh at 2.65 (2.69)"], "largest move of a host atom, Å": 0.04, "swelling of the crystal at a fixed number of sites, Å³, from the stress": -5.2}, "search": {"starts": 1}}], "series": ["The resistivity of vacancies in conductors for wiring"], "structures, in r²SCAN": {"crystal": {"primitive vectors, Å": [[0.0, 1.9011, 1.9011], [1.9011, 0.0, 1.9011], [1.9011, 1.9011, 0.0]], "atoms, Å": ["Rh 0 0 0"], "supercell, in primitive vectors": [[6, 0, 0], [0, 6, 0], [0, 0, 6]]}, "a vacancy on the Rh site": {"place in the crystal, Å": [0.0, 0.0, 0.0], "nearest atoms, from there": ["Rh 1.872 1.872 0", "Rh -1.872 -1.872 0", "Rh 1.872 0 1.872", "Rh 0 -1.872 1.872", "Rh -1.872 0 -1.872", "Rh 0 1.872 -1.872", "Rh 0 1.872 1.872", "Rh -1.872 0 1.872", "Rh -1.872 1.872 0", "Rh 0 -1.872 -1.872", "Rh 1.872 0 -1.872", "Rh 1.872 -1.872 0", "Rh 0 0 3.782", "Rh 0 3.782 0", "Rh -3.782 0 0", "Rh 3.782 0 0", "Rh 0 -3.782 0", "Rh 0 0 -3.782"]}}, "run_times": ["r²SCAN relaxation of the perfect crystal (1 atoms): 4 s on 8 vCPUs (AMD EPYC).", "r²SCAN relaxations from several starts, without symmetry, in the DFT code (63 atoms): 710 s on 16 vCPUs (AMD EPYC).", "r²SCAN search for lower electronic states in the DFT code (63 atoms): 322 s on 16 vCPUs (AMD EPYC).", "PBEsol stresses of the perfect crystal, for its volume, in the DFT code (1 atoms): 6 s on 8 vCPUs (AMD EPYC).", "PBEsol search for lower electronic states in the DFT code (63 atoms): 109 s on 16 vCPUs (AMD EPYC).", "RPBE stresses of the perfect crystal, for its volume, in the DFT code (1 atoms): 6 s on 8 vCPUs (AMD EPYC).", "RPBE search for lower electronic states in the DFT code (63 atoms): 120 s on 16 vCPUs (AMD EPYC).", "r²SCAN relaxation (215 atoms): 84 s on 16 vCPUs (AMD EPYC).", "r²SCAN residual resistivity in the DFT code, 3 runs (63 to 215 atoms): 43 to 315 s each on 16 vCPUs (AMD EPYC).", "PBEsol residual resistivity in the DFT code (215 atoms): 268 s on 16 vCPUs (AMD EPYC).", "RPBE residual resistivity in the DFT code (215 atoms): 322 s on 16 vCPUs (AMD EPYC).", "LAK stresses of the perfect crystal, for its volume, in the DFT code (1 atoms): 7 s on 8 vCPUs (AMD EPYC).", "LAK residual resistivity in the DFT code (215 atoms): 294 s on 16 vCPUs (AMD EPYC).", "r²SCAN single point on the perfect supercell in the DFT code, 2 runs (64 to 216 atoms): 8 to 53 s each on 16 vCPUs (AMD EPYC).", "PBEsol single point on the perfect supercell in the DFT code (216 atoms): 42 s on 16 vCPUs (AMD EPYC).", "RPBE single point on the perfect supercell in the DFT code (216 atoms): 40 s on 16 vCPUs (AMD EPYC).", "r²SCAN stresses of the perfect crystal, for its volume, in the DFT code (1 atoms): 9 s on 8 vCPUs (AMD EPYC)."]}